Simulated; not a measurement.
{"formula": "K2W2O7", "space_group": "P2_1/c", "property": "orbital make-up of the electronic states", "method": {"name": "r²SCAN, with Löwdin's projections of the states", "program": "our DFT code", "known_error": "In our tests on 61 crystals, our DFT code and VASP agreed within 0.05 eV on a centre and 1 point on a share nine times in ten, but another choice of orbitals often changes a share by 10 to 60% of itself, and typically moves a centre by 0.1 eV, or by 0.3 for an early metal's d and 0.7 for a metal's p."}, "notes": ["Our DFT code projects the states on free atoms' orbitals, made orthogonal by Löwdin's method, and our own script averages over energy, so counts and shares are approximate.", "A shell's centre is the mean energy of the middle 80% of its filled states, over all its element's atoms, and its marks are the means around their 10% and 90% points. Its count includes its share of the bonds, so a formally empty shell has one too.", "What a shell has below the lowest energy that is counted, as in the 2s bands of N, O and F, is left out, so its count can be short.", "Energies are from the valence-band top, and states are counted down to −12 eV, or −17 for K 3p. A shell may have gaps between its marks, so its centre is a mean and needn't be a level. Weight in a distant band can pull a mark far out, and the centre too.", "The shares of the highest filled and the lowest empty state are means over any states that are degenerate with them. Those within 0.3 eV can differ, since a flatter band nearby can outweigh that state.", "The rest of the states lies in shells that aren't named, such as most elements' outer s, or in no orbital, as between the atoms. Most metals' empty p shells aren't projected on, so their neighbours' counts and shares take in part of that weight.", "These states are calculated without spin–orbit coupling, which would split W 5d.", "The remaining notes are on the crystal's structure and ground state.", "The measured crystal that matches it was made under high pressure, and may be only metastable at normal pressure.", "The gap in r²SCAN is typically 20 to 30% too narrow, by our tests."], "structure": {"cell": {"a": 3.899, "b": 13.696, "c": 6.003, "beta": 90.39}, "sites": [["K", "4e", 0.4879, 0.1677, 0.1707], ["W", "4e", 0.0492, 0.5667, 0.7834], ["O", "2a", 0, 0, 0], ["O", "4e", -0.0039, 0.0819, 0.4116], ["O", "4e", -0.0048, 0.1879, 0.8116], ["O", "4e", 0.4898, 0.056, 0.7243]], "relaxed_in": "r²SCAN", "starting_structure": "a measured one from the Crystallography Open Database"}, "values": {"filled_shells": {"K 3p": {"electrons_per_atom": 6.0, "centre_eV": -11.51, "lower_mark_eV": -11.6, "upper_mark_eV": -11.4}, "W 5d": {"electrons_per_atom": 3.1, "centre_eV": -4.18, "lower_mark_eV": -5.8, "upper_mark_eV": -2.6}, "O 2p": {"electrons_per_atom": 4.9, "centre_eV": -2.4, "lower_mark_eV": -5.0, "upper_mark_eV": -0.7}}, "shares_within_0.3_eV_of_the_valence_band_top_percent": {"O 2p": 99, "the rest": 1}, "shares_within_0.3_eV_of_the_conduction_band_bottom_percent": {"W 5d": 71, "O 2p": 26, "the rest": 3}, "shares_of_the_highest_filled_state_percent": {"O 2p": 99, "the rest": 1}, "shares_of_the_lowest_empty_state_percent": {"W 5d": 71, "O 2p": 26, "the rest": 3}}, "ground_state": {"method": "r²SCAN", "program": "our DFT code", "energy_above_hull_meV_per_atom": 0, "magnetic_order": "none"}, "notes_on_the_results": {"notes": ["The highest energy at which K 3p holds most of the states is −11.34 eV, and the next band begins 4.80 eV above that."]}, "run_times": {"this_property": ["Our DFT code, r²SCAN single point with density of states (22 atoms, 84 k-points, 504-point k-mesh for the density of states): 38 s on 16 vCPUs (AMD EPYC)."]}}